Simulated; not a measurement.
{"formula": "Co2OF3", "space_group": "Cmcm", "property": "band gap", "method": {"name": "HSE06, without phonons or spin–orbit coupling", "program": "dft", "known_error": "In our tests on 44 magnetic insulators of 3d metals, HSE06 missed the measured gap, mostly an edge of absorption, by 0.7 eV on average, and was usually too wide."}, "notes": ["The least direct gap is taken within one spin.", "HSE06's band edges were sought on its k-mesh, at points where the ground state's bands lie at or near their edges, and where its own levels pointed to a narrower gap. So a place that symmetry doesn't fix is usually taken from those bands, and is only rough.", "Coordinates of k are in the reciprocal axes of the conventional cell.", "The remaining notes are on the crystal's structure and ground state.", "r²SCAN+U can choose the wrong magnetic order, or give one to a crystal that really has none."], "values": {"band_gap_eV": 2.35, "gap_type": "between opposite spins", "valence_top_at": "Γ", "conduction_bottom_at": "near k = (0, 0.64, 0)", "least_direct_gap_eV": 2.49, "least_direct_gap_at": "near k = (0, 0.52, 0)", "sizes_of_the_largest_moments_within_atomic_spheres_μB": {"Co": 2.87, "O": 0.34}}, "structure": {"cell": {"a": 6.737, "b": 6.333, "c": 12.459}, "sites": [["Co", "4a", 0, 0, 0], ["Co", "4c", 0, -0.0007, 0.25], ["Co", "8f", 0, 0.4639, 0.1247], ["O", "8f", 0, 0.1899, 0.1241], ["F", "8e", 0.3061, 0, 0], ["F", "8f", 0, 0.2229, 0.6265], ["F", "8g", 0.1936, 0.4915, 0.25]], "relaxed_in": "r²SCAN+U (U = 2.3 eV on Co)", "starting_structure": "a calculated one from the Materials Project"}, "ground_state": {"method": "r²SCAN+U", "program": "dft", "energy_above_hull_meV_per_atom": 62, "band_gap_eV": 1.21, "magnetic_order": "ferrimagnetic", "kind_of_order_is_decided_in_this_method": false}, "notes_on_the_results": {"notes": ["The valence top is in the majority spin, and the conduction bottom in the other."]}, "run_times": {"this_property": ["HSE06 single point with band energies (24 atoms, 30 k-points, bands at 7 k-points, spin-polarised): 3.2 min on 16 vCPUs (Intel Xeon)."]}}